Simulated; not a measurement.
{"property": "adsorption energy", "adsorbate": "SiMe3(NMe2)", "adsorbate_name": "(dimethylamino)trimethylsilane", "adsorbate_formula": "C5H15NSi", "surface": "a free monolayer of MoS₂", "series": ["Adsorption of trimethylsilyl compounds, Me3SiX, on a free monolayer of MoS₂, changing the group X", "Adsorption of SiMe3(NMe2) on layered materials, changing the material"], "definition": "The energy of the slab with one adsorbate, less those of the relaxed clean slab and the free adsorbate, so that a negative one means binding. It has no zero-point, thermal or spin–orbit term.", "method": "Plane-wave PAW DFT, with a dipole correction and Gaussian smearing of 0.01 eV, extrapolated to none. r²SCAN+rVV10 relaxed the slabs at a cutoff of 570 eV with a shifted 2×2 mesh. rev-vdW-DF2, RPBE-D3, HSE06-D3 and ωB97M-V are self-consistent single points on those structures, at 510 eV (570 for ωB97M-V). D3 is the dftd3 library's, with zero damping for RPBE and Becke–Johnson damping for HSE06. The free adsorbate is in a box, at Γ, relaxed from a conformer that the learned potential OrbMol chose. The DFT code's cutoffs are the middle of a smooth edge, and its single points have its search for lower electronic states. The slab's runs have no spin, and that with the adsorbate was tested for a magnetic state.", "slab": "The sheet has the bulk crystal's lattice, and one atom is held so that it can't drift. Its cell has 32 S and 16 Mo, and one adsorbate on one side, which is 0.72 per nm².", "search": "The learned potential PET-MAD with D3 and another learned potential proposed poses from 240 starts and 48 further moves. DFT took a few steps in 10 trials, and went on to relax 3. The search was for the whole molecule, and didn't look for its reactions, whose products may lie much lower. Starts were put in contact, so a barrier may lie between the gas and a structure here.", "known_errors": "Against 9 measured energies of hydrocarbons, N₂ and CO on graphite or graphene, r²SCAN+rVV10 passed our check. It missed them by 0.01 eV on average (3% of their mean), and changes between like cases by 0.02 eV (7%). The other methods' errors in the energies were 6% in rev-vdW-DF2 and 6% in RPBE-D3. None of those adsorbates had Si, so this case counts as unchecked. In 76 adsorptions of molecules on silicon and, less often, its oxide and nitride, mostly weak ones, the mean differences from our values corrected to CCSD(T) were 8% (0.05 eV) for r²SCAN+rVV10, 10% for rev-vdW-DF2, 12% for ωB97M-V, 15% for RPBE-D3 and 17% for HSE06-D3. In 70 random cases, two searches that were at least as thorough as this one differed by over 0.05 eV in five (by up to 1.2 eV, or about 50%), and in a sixth only one of them found a minimum with the molecule whole. So a lower structure is missed in a few per cent or more. In 25 cases, 1.3 to 2 times the area moved the energy by 0.02 eV on average (1%), and 0.19 at most. In 27 cases on nine crystalline faces, a slab half as thick again moved it by 0.01 eV on average (1%) and 0.08 at most, but on rutile TiO₂(110) the thickness moved it by up to 0.3 eV (12%).", "adsorption_energy_eV": {"r²SCAN+rVV10": -0.54, "rev-vdW-DF2": -0.54, "RPBE-D3": -0.61, "HSE06-D3": -0.76, "ωB97M-V": -0.66}, "agreement": "The 5 functionals agree on the sign. They span 0.22 eV, or 41% of r²SCAN+rVV10's value.", "log10_of_the_desorption_rate_per_s": {"about": "Only an estimate, which takes the binding energy for the barrier. Its prefactor of 1e16 per second is assumed, and could be off by two or three powers of ten. Each 0.1 eV of error in the energy is about another, and r²SCAN+rVV10 mostly binds too strongly, so the true rate is probably higher, and may lie outside the range. A reaction may come first.", "150 °C": {"r²SCAN+rVV10": 10, "range_over_the_functionals": [7, 10]}, "300 °C": {"r²SCAN+rVV10": 11, "range_over_the_functionals": [9, 11]}}, "in_r²SCAN+rVV10": {"geometry": {"about": "A bond here is a distance within 0.4 Å of the sum of two covalent radii, or 0.3 Å with H.", "binding": "No atom of it is within bonding distance of the surface, and it has no ordinary hydrogen bond.", "pair_that_comes_nearest_to_a_bond_ang": {"adsorbate H to surface S": 2.88}, "height_of_its_lowest_N_over_the_outermost_S_ang": 3.19, "its_most_changed_bonds_free_and_adsorbed_ang": {"Si–N": [[1.735, 1.747]]}, "largest_move_in_the_slab_but_for_H_ang": {"S": 0.01}, "shortest_distance_to_its_periodic_images_ang": 6.99}, "parts_of_the_energy_eV": {"straining_the_slab": 0.0, "straining_the_adsorbate": 0.01, "joining_the_two_in_those_shapes": -0.55}, "rVV10's_term_within_the_whole_eV": -0.42, "bader_charges_e": {"net_on_the_adsorbate's_atoms": 0.01}, "dipole_of_the_free_adsorbate_debye": 0.21, "shift_of_the_vacuum_level_on_adsorption_eV": -0.21, "structure": {"about": "In Å, from the slab's nearest atom, with z along the outward normal.", "cell_ang": [[12.693, 0.0, 0.0], [-6.346, 10.992, 0.0], [0.0, 0.0, 24.0]], "adsorbate": ["Si -3.13 1.80 3.96", "C -3.10 3.59 3.44", "H -4.02 4.09 3.76", "H -2.27 4.14 3.89", "H -3.03 3.70 2.36", "C -4.71 0.97 3.41", "H -5.57 1.58 3.70", "H -4.85 -0.01 3.87", "H -4.75 0.84 2.33", "C -3.02 1.71 5.83", "H -3.03 0.67 6.18", "H -3.86 2.22 6.30", "H -2.11 2.18 6.20", "C -0.47 1.58 3.36", "N -1.78 0.98 3.20", "C -1.72 -0.46 3.33", "H -0.51 2.65 3.18", "H 0.23 1.15 2.63", "H -0.04 1.41 4.36", "H -2.70 -0.91 3.14", "H -1.38 -0.79 4.32", "H -1.03 -0.88 2.59"], "nearest_atoms_of_the_slab": ["S 0.00 0.00 0.00", "S -1.58 2.74 0.01", "S -3.17 0.00 0.01", "S -6.35 0.00 0.01", "S -3.17 5.50 0.01", "S -4.76 2.75 0.01", "S -1.59 -2.75 0.01", "S 1.59 2.75 0.01", "Mo -4.76 0.91 -1.54", "Mo -3.17 3.66 -1.54"]}}, "orbital_levels_from_the_vacuum_eV": {"about": "A thin slab's edges differ from a thick crystal's, and may be those of either face. An empty level within 1.2 eV of the vacuum is left out.", "r²SCAN+rVV10": {"clean_slab_over_the_whole_zone": {"highest_filled": -6.16, "lowest_empty": -4.4}, "free_adsorbate": {"highest_filled": -4.97}, "clean_slab_on_the_mesh": {"highest_filled": -6.19, "lowest_empty": -4.34}, "with_the_adsorbate_on_the_mesh": {"highest_filled": -5.15, "lowest_empty": -4.12, "shares_of_those_on_the_adsorbate": [0.97, 0.0]}}, "HSE06": {"clean_slab_over_the_whole_zone": {"highest_filled": -6.38, "lowest_empty": -4.23}, "free_adsorbate": {"highest_filled": -5.67}, "clean_slab_on_the_mesh": {"highest_filled": -6.44, "lowest_empty": -4.16}, "with_the_adsorbate_on_the_mesh": {"highest_filled": -5.79, "lowest_empty": -3.99, "shares_of_those_on_the_adsorbate": [0.97, 0.0]}}}, "runs_below": "They are those on the slab with its adsorbate, and any that ran out of memory. The references' had like inputs, and are left out with their warnings. The first steps were stopped after six on purpose, which the DFT code can call a failure.", "run_times": ["relaxations with a learned potential, and not DFT (70 atoms): 30 s on one shared H100.", "search for poses with the learned potential PET-MAD-S 1.6.0 and D3 (70 atoms): 757 s on 16 vCPUs (AMD EPYC).", "r²SCAN+rVV10 first steps from several poses in the DFT code, 3 runs (70 atoms): 301 to 770 s each on 8 vCPUs (AMD EPYC).", "r²SCAN+rVV10 relaxation, 2 runs (70 atoms): 69 s each on 8 vCPUs (AMD EPYC).", "r²SCAN+rVV10 single point, 2 runs (70 atoms): 719 to 852 s each on 8 vCPUs (AMD EPYC).", "rev-vdW-DF2 and RPBE single points (70 atoms): 78 s on 8 vCPUs (AMD EPYC).", "HSE06 single point (70 atoms): 26 s on one H200.", "ωB97M-V single point (70 atoms): 45 s on one H200."]}